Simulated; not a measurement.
{"formula": "CrCl3·6H2O", "space_group": "R-3c", "property": "Bader charges", "method": {"name": "r²SCAN+U+rVV10 (U = 1 eV on Cr), with Bader's analysis of the density", "program": "our DFT code", "known_error": "In our tests on over 100 crystals, our DFT code's and VASP's mean charges of an element differed by 0.01 e in the median, and by about 0.3 e at most, in perchlorates, where our DFT code's match a calculation with all the electrons."}, "notes": ["A Bader charge is not an oxidation state: in a salt it's usually smaller, and in an alloy it also counts how the atoms share the space.", "Our own script averages the atoms' charges, and gives any maximum of the density on a bond between two like atoms of a non-metal or metalloid to those atoms.", "The remaining notes are on the crystal's structure and ground state.", "In our tests on oxides, the gap in r²SCAN with a U missed measured ones by 0.5 eV on average, and was about as often too wide as too narrow.", "r²SCAN+U+rVV10 can choose the wrong magnetic order, or give one to a crystal that really has none."], "caution": "The crystal's structure or ground state is in some doubt; see the notes after the results.", "structure": {"cell": {"a": 12.11, "c": 11.076}, "sites": [["Cr", "6b", 0, 0, 0], ["O", "36f", 0.0311, 0.1438, 0.1049], ["H", "36f", -0.0049, 0.2008, 0.0942], ["H", "36f", 0.0775, 0.1887, 0.652], ["Cl", "18e", 0.7263, 0, 0.25]], "relaxed_in": "r²SCAN+U+rVV10 (U = 1 eV on Cr)", "starting_structure": "a measured one from the Crystallography Open Database"}, "values": {"mean_charges_e": {"Cr": 2.01, "O": -1.25, "H": 0.64, "Cl": -0.72}, "mean_basin_volumes_Å3": {"Cr": 7.6, "O": 17.0, "H": 1.8, "Cl": 34.5}}, "ground_state": {"method": "r²SCAN+U+rVV10", "program": "our DFT code", "energy_above_hull_meV_per_atom": 0, "magnetic_order": "ferromagnetic", "kind_of_order_is_decided_in_this_method": false}, "notes_on_the_results": {"notes": ["The remaining notes are on the crystal's structure and ground state.", "The magnetic order is undecided, since the lowest states are too close to rank with confidence."]}, "run_times": {"this_property": ["Our DFT code, r²SCAN+U+rVV10 single point with Bader charges (44 atoms, 100 k-points, spin-polarised): 79 s on 16 vCPUs (Intel Xeon)."]}}